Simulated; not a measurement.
{"title": "HCl turning OH into H₂O, on GaAs(110), with one OH on each top Ga and one H on each top As", "sort": "an anion's removal by an acid", "process": "chemical etching, by neutral molecules or atoms in a vacuum, with no ions, light or solvent", "equation": "*Ga + *OH + HCl(g) → *Ga–Cl + H₂O(g)", "notation": "A star marks an atom that is bound to the rest of the solid, a dot a dangling bond, and (g) one molecule or atom in the gas.", "surface": "GaAs(110), with one OH on each top Ga and one H on each top As.", "molecules": ["HCl, hydrogen chloride"], "series": [{"series": "A molecule parts over two of the surface's atoms (the proton's relay: none; the surface: GaAs(110), with one OH on each top Ga and one H on each top As; the atoms to which its halves are drawn: Ga and OH)", "what_changes": "the etchant", "here": "HCl"}, {"series": "A molecule parts over two of the surface's atoms (the etchant: HCl; the surface: GaAs(110), with one OH on each top Ga and one H on each top As; the atoms to which its halves are drawn: Ga and OH)", "what_changes": "the proton's relay", "here": "none"}, {"series": "A molecule parts over two of the surface's atoms (the etchant: HCl; the proton's relay: none; the atoms to which its halves are drawn: a cation and OH)", "what_changes": "the surface and its site", "here": "GaAs(110), with one OH on each top Ga and one H on each top As; Ga and OH"}], "method": {"slab": "The slab was cut from the bulk crystal, with 5 atomic layers and the same ending on its back. That and the lowest 2 atomic layers are held. The best arrangements from annealing with the learned potential PET-MAD-S were at most 0.01 eV lower in DFT. For this record DFT relaxed all but the 42 held atoms of the slab's 96 (Ga₃₀As₃₀H₂₄O₁₂), in a periodic cell of 11.98 by 11.30 Å at 90° (1.35 nm²) that is 27.5 Å high.", "dft": "Plane-wave PAW DFT, with a cutoff of 540 eV (around which the plane waves fade out), a 2×2 mesh of k-points shifted from Γ by 0.5 and 0.5 of a step, Gaussian smearing of 0.01 eV and a dipole correction. Each gas is one molecule in a box, at the same cutoff. Structures were converged on r²SCAN+rVV10's own forces, to 0.03 eV/Å unless a doubt says otherwise, by our optimiser, in which a learned potential only chooses the next point. Each energy is then a single point with a search for lower electronic states, magnetic ones included. The values in HSE06-D3(BJ), rev-vdW-DF2, RPBE and ωB97M-V are such single points on r²SCAN+rVV10's structures, and not those methods' own minima or saddles. RPBE has no dispersion term, so can put a state that dispersion binds, as it does a large adsorbed molecule, far too high.", "search": "Paths were searched with the potential PET-MAD (PET-MAD-S 1.6, learned from r²SCAN without spin), with D3(BJ) added. From 1 choice of reacting atoms it relaxed 167 poses with the bonds half made, tried to climb from 17 of them to saddles, and drove the bonds from 16 other starts, and found 29 paths, repeats included. 3 of the lowest paths were then tried in DFT. The record gives one that runs downhill from the gas if there is one, and otherwise the lowest, preferring those without side reactions. Each saddle has a negative curvature in DFT, and was followed down on both sides. A lower path, or another reaction altogether, may exist. Any barrier between the gas and the path's start wasn't searched for in DFT. Beside those counts, a second search from 31 new starts, with another learned potential, offered DFT one further path. The lowest product was also sought by a second search, from new starts.", "zero_point_terms": "They are harmonic, from the vibrations of 10 atoms at and around the reacting bonds, with all the others held.", "warnings": "The optimiser's points go through the program's interface for dynamics, which can warn of a trajectory's energy whenever the search jumps to an unrelated structure. A real change of electronic state at a given structure shows against its single point, and is then listed as a doubt."}, "known_errors": ["This sort of step hasn't been checked against measurements. Where 17 saddles from the same search were set against experiments, mostly for small molecules on silicon and metals, r²SCAN+rVV10's energy from the gas was off by 0.38 eV on average (70% of their mean size), and too low in 16.", "In a random 44 steps with a whole barrier, a harder search from another seed moved that by a mean 0.04 eV (3%), and lowered no highest saddle by over 0.05 eV, but in two it found only a barrier 0.3 or 0.5 eV (5 or 48%) higher. Of eight with a partial or stray path, it lowered one by 1.05 eV (75% of those barriers' mean). Of 11 with no barrier, it gave a saddle in one. ", "Energies are electronic ones, extrapolated to no smearing, with no zero-point, thermal or entropy terms and no spin–orbit coupling. They hold for this slab and coverage, and the slab's size wasn't varied for this case."], "doubts": ["Some of these results are doubtful; see the notes after them."], "reacting_bonds": {"mechanism_searched": "The molecule's Cl goes to Ga. Its H goes to OH, which leaves as H₂O.", "site_and_mechanism": "over two bonded atoms", "bonds_to_form": ["Ga49–Cl97", "O61–H98"], "bonds_to_break": ["Cl97–H98"], "bonds_free_to_break_or_stay": ["O61–Ga49"]}, "outcome": "One saddle was found on the path. The step's largest rise is from the path's end to the products apart.", "values": [{"quantity": "barrier, for a later part of the step", "definition": "The energy of the saddle less that of the path's start.", "eV": {"r²SCAN+rVV10": 0.09, "HSE06-D3(BJ)": 0.1, "rev-vdW-DF2": 0.12, "RPBE": 0.26, "ωB97M-V": 0.01}, "agreement": "The slab's 4 methods with dispersion span 0.11 eV.", "zero_point_term_to_add_eV": {"r²SCAN+rVV10": 0.0}}, {"quantity": "saddle's energy from the gas, for a later part of the step", "definition": "The energy of the saddle less that of the reactants apart. It's negative where the saddle lies below the gas's level.", "eV": {"r²SCAN+rVV10": -0.81, "HSE06-D3(BJ)": -0.82, "rev-vdW-DF2": -0.73, "RPBE": -0.05, "ωB97M-V": -0.71}, "agreement": "The slab's 4 methods with dispersion agree on the sign, and span 0.11 eV, or 14% of r²SCAN+rVV10's value. RPBE, without dispersion, has the same sign as r²SCAN+rVV10.", "zero_point_term_to_add_eV": {"r²SCAN+rVV10": 0.13}}, {"quantity": "reverse barrier, for a part of the step", "definition": "The energy of the saddle less that of the path's end.", "eV": {"r²SCAN+rVV10": 0.53, "HSE06-D3(BJ)": 0.61, "rev-vdW-DF2": 0.54, "RPBE": 0.78, "ωB97M-V": 0.53}, "agreement": "The slab's 4 methods with dispersion span 0.08 eV, or 15% of r²SCAN+rVV10's value.", "zero_point_term_to_add_eV": {"r²SCAN+rVV10": -0.04}}, {"quantity": "largest rise", "definition": "Each method's own largest rise from one state to a later one, between the reactants and the products, among the states that it calculated. In r²SCAN+rVV10 it's from the path's end to the products apart.", "eV": {"r²SCAN+rVV10": 0.54, "HSE06-D3(BJ)": 0.51, "rev-vdW-DF2": 0.5, "RPBE": 0.26, "ωB97M-V": 0.4}, "agreement": "The slab's 4 methods with dispersion span 0.14 eV, or 26% of r²SCAN+rVV10's value.", "zero_point_term_to_add_eV": {"r²SCAN+rVV10": -0.1}}, {"quantity": "reaction energy", "definition": "The energy of the products apart less that of the reactants apart. It's negative where the step releases energy. The surface after was relaxed from this path's end, and may not be in its lowest form.", "eV": {"r²SCAN+rVV10": -0.8, "HSE06-D3(BJ)": -0.91, "rev-vdW-DF2": -0.77, "RPBE": -0.67, "ωB97M-V": -0.84}, "agreement": "The slab's 4 methods with dispersion agree on the sign, and span 0.14 eV, or 18% of r²SCAN+rVV10's value. RPBE, without dispersion, has the same sign as r²SCAN+rVV10.", "zero_point_term_to_add_eV": {"r²SCAN+rVV10": 0.07}}, {"quantity": "reaction energy before anything leaves", "definition": "The energy of the path's end less that of the reactants apart.", "eV": {"r²SCAN+rVV10": -1.34, "HSE06-D3(BJ)": -1.43, "rev-vdW-DF2": -1.28, "RPBE": -0.83, "ωB97M-V": -1.24}, "agreement": "The slab's 4 methods with dispersion agree on the sign, and span 0.19 eV, or 14% of r²SCAN+rVV10's value. RPBE, without dispersion, has the same sign as r²SCAN+rVV10.", "zero_point_term_to_add_eV": {"r²SCAN+rVV10": 0.18}}, {"quantity": "desorption energy of what leaves", "definition": "The energy of the products apart less that of the path's end. It includes the surface's relaxation afterwards, and no barrier to it was searched for.", "eV": {"r²SCAN+rVV10": 0.54, "HSE06-D3(BJ)": 0.51, "rev-vdW-DF2": 0.5, "RPBE": 0.15, "ωB97M-V": 0.4}, "agreement": "The slab's 4 methods with dispersion agree on the sign, and span 0.14 eV, or 26% of r²SCAN+rVV10's value. RPBE, without dispersion, has the same sign as r²SCAN+rVV10.", "zero_point_term_to_add_eV": {"r²SCAN+rVV10": -0.1}}], "rate_constants": {"about": "log₁₀ of rates in s⁻¹ over one saddle at one site, by harmonic transition-state theory. Each takes its method's energies, and r²SCAN+rVV10's quantum vibrations of the atoms that the zero-point terms cover, with those under 50 cm⁻¹ raised to that. The spread is that of the methods with dispersion. It isn't the whole error, since tunnelling, other paths, anharmonic motion and the other atoms' entropy are left out. None is given where a barrier is too low for the theory, or from a molecule that the method binds by under 3kT. They haven't been checked against measurements, and aren't rates of growth or etching.", "tables": [{"of": "From the path's start over the saddle. The molecule can desorb instead, so this doesn't rank gases by how readily they react. That saddle is only a later part's, and an earlier one may lie higher. Another stretch of the step rises by more than this barrier, so the whole step can be slower.", "rates": [{"celsius": 25, "log10_per_second": {"r²SCAN+rVV10": 11.0, "HSE06-D3(BJ)": 10.8, "rev-vdW-DF2": 10.5, "RPBE": 8.1, "ωB97M-V": null}}, {"celsius": 250, "log10_per_second": {"r²SCAN+rVV10": 11.7, "HSE06-D3(BJ)": 11.6, "rev-vdW-DF2": 11.4, "RPBE": 10.1, "ωB97M-V": null}}, {"celsius": 600, "log10_per_second": {"r²SCAN+rVV10": 12.1, "HSE06-D3(BJ)": 12.1, "rev-vdW-DF2": 11.9, "RPBE": null, "ωB97M-V": null}}]}, {"of": "Backwards from the path's end over the saddle. The molecule can desorb instead, so this doesn't rank gases by how readily they react. That saddle is only a later part's, and an earlier one may lie higher.", "rates": [{"celsius": 25, "log10_per_second": {"r²SCAN+rVV10": 4.0, "HSE06-D3(BJ)": 2.7, "rev-vdW-DF2": 3.8, "RPBE": null, "ωB97M-V": 3.9}, "spread_in_decades": 1.3}, {"celsius": 250, "log10_per_second": {"r²SCAN+rVV10": 7.5, "HSE06-D3(BJ)": 6.7, "rev-vdW-DF2": 7.3, "RPBE": null, "ωB97M-V": 7.4}, "spread_in_decades": 0.8}, {"celsius": 600, "log10_per_second": {"r²SCAN+rVV10": 9.3, "HSE06-D3(BJ)": 8.8, "rev-vdW-DF2": 9.2, "RPBE": null, "ωB97M-V": 9.3}, "spread_in_decades": 0.5}]}]}, "notes": ["A separate search over sites and conformers found no product of this equation alone that lies more than 0.05 eV below this path's.", "In the potential, 5 of the 29 paths that were found reached the product with no saddle."], "states": {"about": "All of these are r²SCAN+rVV10's, unless a key names another method. An atom's number is its place in the cell, and a bonded neighbour is any atom within about 1.3 times the sum of the covalent radii, which at a saddle can be a mere contact. Energies count from the surface before the step, with any arriving gas far away. An imaginary wavenumber is from DFT's curvature along a direction that the optimiser's model gave, so its size is a lower limit. Stiff vibrations are the harmonic ones above 1300 cm⁻¹, of the atoms around the reacting bonds alone. A slab's gap and edges are those of the whole thin slab at its k-points, surface states and underside included, so they aren't the material's own. Those points omit Γ, so they can overstate even the slab's gap, and serve only to compare states. Where a molecule has no bound empty level, its LUMO is a state of its box. The dipole is the whole cell's, and is positive where its positive end is on top.", "in_order": [{"state": "the surface before the step", "is": "a minimum", "lengths_Å": {"O61–Ga49": 1.81}, "stiff_vibrations_per_cm": [2223, 2225, 3815], "bonded_neighbours_Å": {"Ga49": "O61 1.81, As59 2.44, As55 2.44, As43 2.45", "O61": "H62 0.96, Ga49 1.81"}, "bader_charges_e": {"Ga49": 1.15, "O61": -1.22}, "gap_eV": {"r²SCAN+rVV10": 2.64, "HSE06-D3(BJ)": 3.11}, "band_edges_from_the_vacuum_eV": {"r²SCAN+rVV10": {"highest_filled": -5.56, "lowest_empty": -2.92}, "HSE06-D3(BJ)": {"highest_filled": -5.82, "lowest_empty": -2.71}}, "dipole_e_Å": 0.0}, {"state": "the arriving gas", "is": "a molecule of HCl", "lengths_Å": {"Cl97–H98": 1.28}, "stiff_vibrations_per_cm": [2974], "bonded_neighbours_Å": {"Cl97": "H98 1.28", "H98": "Cl97 1.28"}, "bader_charges_e": {"Cl97": -0.29, "H98": 0.29}, "homo_lumo_gap_eV": {"r²SCAN+rVV10": 7.77, "HSE06-D3(BJ)": 8.29}}, {"state": "the path's start", "is": "a minimum", "energy_eV": -0.9, "lengths_Å": {"Ga49–Cl97": 3.99, "O61–H98": 1.03, "Cl97–H98": 1.83, "O61–Ga49": 1.92}, "stiff_vibrations_per_cm": [1512, 2230, 2239, 2514, 3167], "bonded_neighbours_Å": {"Ga49": "O61 1.92, As55 2.41, As59 2.43, As43 2.44", "O61": "H62 0.99, H98 1.03, Ga49 1.92", "Cl97": "none", "H98": "O61 1.03"}, "bader_charges_e": {"Ga49": 1.06, "O61": -1.29, "Cl97": -0.7, "H98": 0.63, "sum over the atoms from the gas": -0.07}, "gap_eV": {"r²SCAN+rVV10": 2.6, "HSE06-D3(BJ)": 3.08}, "dipole_e_Å": -0.31}, {"state": "the saddle", "is": "a saddle", "energy_eV": -0.81, "lengths_Å": {"Ga49–Cl97": 3.07, "O61–H98": 0.99, "Cl97–H98": 2.03, "O61–Ga49": 1.95}, "angles_deg": {"H98–Cl97–Ga49": 53, "O61–Ga49–Cl97": 63, "Cl97–H98–O61": 132, "Ga49–O61–H98": 111}, "imaginary_wavenumber_per_cm": 62, "stiff_vibrations_per_cm": [1516, 2227, 2233, 2609, 3323], "bonded_neighbours_Å": {"Ga49": "O61 1.95, As55 2.45, As59 2.45, As43 2.46", "O61": "H98 0.99, H62 1.02, Ga49 1.95", "Cl97": "none", "H98": "O61 0.99"}, "bader_charges_e": {"Ga49": 1.11, "O61": -1.3, "Cl97": -0.74, "H98": 0.64}, "gap_eV": {"r²SCAN+rVV10": 2.55, "HSE06-D3(BJ)": 3.02}, "dipole_e_Å": -0.1}, {"state": "the path's end", "is": "a minimum", "energy_eV": -1.34, "lengths_Å": {"Ga49–Cl97": 2.22, "O61–H98": 0.97, "Cl97–H98": 2.46, "O61–Ga49": 4.61}, "stiff_vibrations_per_cm": [1666, 2230, 2235, 3284, 3766], "bonded_neighbours_Å": {"Ga49": "Cl97 2.22, As59 2.43, As43 2.44, As55 2.44", "O61": "H98 0.97, H62 0.99", "Cl97": "Ga49 2.22", "H98": "O61 0.97"}, "bader_charges_e": {"Ga49": 1.0, "O61": -1.19, "Cl97": -0.65, "H98": 0.58}, "gap_eV": {"r²SCAN+rVV10": 2.62, "HSE06-D3(BJ)": 3.1}, "dipole_e_Å": -0.13}, {"state": "the surface after the step", "is": "a minimum", "lengths_Å": {"Ga49–Cl97": 2.2}, "stiff_vibrations_per_cm": [2227, 2229], "bonded_neighbours_Å": {"Ga49": "Cl97 2.20, As59 2.43, As55 2.43, As43 2.44", "Cl97": "Ga49 2.20"}, "bader_charges_e": {"Ga49": 1.01, "Cl97": -0.63}, "gap_eV": {"r²SCAN+rVV10": 2.65, "HSE06-D3(BJ)": 3.12}, "band_edges_from_the_vacuum_eV": {"r²SCAN+rVV10": {"highest_filled": -5.66, "lowest_empty": -3.02}, "HSE06-D3(BJ)": {"highest_filled": -5.93, "lowest_empty": -2.81}}, "dipole_e_Å": -0.08}, {"state": "the leaving gas", "is": "a molecule of H₂O", "lengths_Å": {"O61–H98": 0.96}, "stiff_vibrations_per_cm": [1641, 3810, 3912], "bonded_neighbours_Å": {"O61": "H62 0.96, H98 0.96", "H98": "O61 0.96"}, "bader_charges_e": {"O61": -1.13, "H98": 0.57}, "homo_lumo_gap_eV": {"r²SCAN+rVV10": 7.22, "HSE06-D3(BJ)": 7.97}}]}, "structures": {"about": "Positions in Å of the reacting groups and the atoms that hold them, with the vacuum along +z. The minima and saddles are r²SCAN+rVV10's. The slab is periodic in its plane, so two bonded atoms may be printed a cell apart.", "the path's start": "As43 4.00 9.86 14.02; Ga49 4.09 11.40 15.91; As55 6.02 12.83 15.81; As59 1.98 12.61 16.00; O61 4.62 10.50 17.52; H62 5.59 10.31 17.66; Cl97 2.46 9.17 18.79; H98 3.94 9.94 18.06", "the saddle": "As43 3.99 9.86 14.07; Ga49 4.08 11.31 16.06; As55 6.00 12.80 15.80; As59 1.99 12.59 16.02; O61 5.03 10.46 17.54; H62 6.04 10.32 17.62; Cl97 2.38 9.82 18.15; H98 4.41 9.95 18.10", "the path's end": "As43 4.00 9.88 14.00; Ga49 3.97 11.30 15.98; As55 6.02 12.62 15.96; As59 1.97 12.68 15.92; O61 6.59 8.68 18.73; H62 7.28 9.28 18.36; Cl97 3.74 10.09 17.83; H98 5.81 9.23 18.84"}, "notes_on_the_results": {"doubts": ["At the path's start Cl97–H98 parted already. No saddle was located for that, and one may lie higher."]}, "run_times": ["search for the step's paths with the learned potential PET-MAD and D3(BJ) (98 atoms): 1,575 s on 16 vCPUs (Intel Xeon).", "starts for a second search with the learned potential PET-MAD and D3(BJ) (98 atoms): 226 s on 8 vCPUs (Intel Xeon).", "searches for saddles and their ends with a learned potential, and not DFT (98 atoms): 13 s on one shared H100.", "single points on a second search's paths with the learned potential PET-MAD and D3(BJ) (98 atoms): 69 s on 4 vCPUs (AMD EPYC).", "r²SCAN+rVV10 relaxation, with the learned potential PET-MAD choosing the steps, 5 runs (95 to 96 atoms): 68 to 226 s each on 16 vCPUs (AMD EPYC, Intel Xeon).", "r²SCAN+rVV10 single point, with a search for lower electronic states, 8 runs (95 to 98 atoms): 177 to 395 s each on 16 vCPUs (AMD EPYC, Intel Xeon).", "r²SCAN+rVV10 relaxation of a molecule in the DFT code, with the learned potential PET-MAD choosing the steps, 2 runs (2 to 3 atoms): 11 to 32 s each on 8 vCPUs (AMD EPYC, AMD EPYC 9755).", "r²SCAN+rVV10 single point of a molecule in the DFT code, with a search for lower electronic states, 2 runs (2 to 3 atoms): 15 to 29 s each on 8 vCPUs (AMD EPYC, AMD EPYC 9755).", "r²SCAN+rVV10 search for saddles and their ends in the DFT code, with the learned potential PET-MAD choosing the steps (98 atoms): 4,512 s on 16 vCPUs (AMD EPYC 9755).", "search for the lowest product with the learned potential PET-MAD and D3(BJ) (98 atoms): 140 s on 16 vCPUs (AMD EPYC).", "first guesses at the step's saddles with the learned potential PET-MAD and D3(BJ) (98 atoms): 254 s on 16 vCPUs (AMD EPYC).", "relaxations with a learned potential, and not DFT (95 atoms): 21 s on one shared H100.", "checks of the proposed structures with the learned potential PET-MAD and D3(BJ) (98 atoms): 21 s on 8 vCPUs (AMD EPYC).", "relaxations with the learned potential PET-MAD and D3(BJ) (95 atoms): 36 s on 8 vCPUs (AMD EPYC).", "rev-vdW-DF2 single point of a molecule in the DFT code, with a search for lower electronic states, 2 runs (2 to 3 atoms): 12 to 19 s each on 8 vCPUs (AMD EPYC, AMD EPYC 9755).", "RPBE single point of a molecule in the DFT code, with a search for lower electronic states, 2 runs (2 to 3 atoms): 6 to 14 s each on 8 vCPUs (AMD EPYC, AMD EPYC 9755).", "HSE06-D3(BJ) single point of a molecule in the DFT code, with a search for lower electronic states, 2 runs (2 to 3 atoms): 14 to 23 s each on 8 vCPUs (AMD EPYC, AMD EPYC 9755).", "ωB97M-V single point of a molecule in the DFT code, with a search for lower electronic states, 2 runs (2 to 3 atoms): 33 to 78 s each on 8 vCPUs (AMD EPYC, AMD EPYC 9755).", "rev-vdW-DF2 single point, with a search for lower electronic states (96 atoms): 194 s on 16 vCPUs (Intel Xeon).", "RPBE single point, with a search for lower electronic states (96 atoms): 109 s on 16 vCPUs (AMD EPYC).", "HSE06-D3(BJ) single point, with a search for lower electronic states (96 atoms): 1,462 s on 16 vCPUs (Intel Xeon).", "a run of the DFT code that needed more memory, 2 runs (95 to 96 atoms): 1,015 to 3,280 s each on 16 vCPUs (AMD EPYC, Intel Xeon).", "ωB97M-V single point, with a search for lower electronic states (96 atoms): 3,414 s on 32 vCPUs (Intel Xeon).", "rev-vdW-DF2 single points on 4 structures in the DFT code, with a search for lower electronic states (98 atoms): 580 s on 16 vCPUs (AMD EPYC).", "RPBE single points on 4 structures in the DFT code, with a search for lower electronic states (98 atoms): 465 s on 16 vCPUs (Intel Xeon).", "HSE06-D3(BJ) single points on 4 structures in the DFT code, with a search for lower electronic states (98 atoms): 4,410 s on 16 vCPUs (AMD EPYC).", "ωB97M-V single points on 4 structures in the DFT code, with a search for lower electronic states (98 atoms): 19,618 s on 32 vCPUs (Intel Xeon).", "r²SCAN+rVV10 force constants by finite differences in the DFT code, 5 runs (95 to 98 atoms): 1,470 to 2,188 s each on 16 vCPUs (AMD EPYC, AMD EPYC 9755, Intel Xeon).", "r²SCAN+rVV10 force constants by finite differences in the DFT code, 2 runs (2 to 3 atoms): 27 to 80 s each on 8 vCPUs (AMD EPYC, AMD EPYC 9755)."]}